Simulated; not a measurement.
{"formula": "ScMnRh2", "space_group": "P4/mmm", "property": "surface energy and work function", "of": {"face": "(0 0 1)", "termination": "half a plane of Rh, with ScMn at 1.58 Å beneath it as cut"}, "method": {"name": "r²SCAN on a slab", "program": "dft", "known_error": "In our r²SCAN tests on four faces of Fe and Ni, work functions were 0.25 to 1.0 eV too low, and Fe's mean surface energy matched measurement; other magnets' are untested."}, "notes": ["The slab was started in the crystal's magnetic order, and no other was tried at the face.", "The surface stress is rough: in our test on one face of a metal, it went from 0.8 to 1.9 N/m with the mesh and the thickness.", "The moments are sizes, for each element's outermost atoms, however deep those lie. Each is within a sphere whose radius is about 0.4 of its atom's shortest bond, so a change in that bond at the face changes the value by that alone.", "The cut leaves half of one plane on each side, and a face that ends in a whole plane can have very different values.", "The slab is bare and stoichiometric. A learned potential (PET-OMat) chose its cut and starting positions, from which r²SCAN relaxed it. A reconstruction may have been missed, and no other thickness was tried.", "The remaining notes are on the crystal's structure and ground state.", "r²SCAN can give a metal moments that are too large, or that the real one lacks, and can choose the wrong order."], "values": {"surface_energy_J_per_m2": 2.11, "work_function_eV": 3.83, "tensile_surface_stress_averaged_over_directions_N_per_m": 1.1, "outer_atoms_move_out_from_slab_middle_A": {"Rh": -0.29}, "moment_within_spheres_of_topmost_atoms_μB": {"Rh": 0.29, "Mn": 3.9}, "their_moment_within_spheres_in_the_crystal_μB": {"Rh": 0.41, "Mn": 3.97}}, "structure": {"cell": {"a": 4.384, "c": 3.158}, "sites": [["Sc", "1a", 0, 0, 0], ["Mn", "1c", 0.5, 0.5, 0], ["Rh", "2e", 0, 0.5, 0.5]], "relaxed_in": "r²SCAN", "starting_structure": "a calculated one from the Open Quantum Materials Database", "slab": {"atoms": 32, "thickness_A": 12.6, "surface_cell": {"a": 6.2, "b": 6.2, "gamma": 90.0}}}, "ground_state": {"method": "r²SCAN", "program": "dft", "energy_above_hull_meV_per_atom": 0, "magnetic_order": "ferromagnetic"}, "notes_on_the_results": {"notes": ["The cut breaks 20.8 Mn–Rh (2.70 Å), 20.8 Rh–Rh (3.10 to 3.16 Å), 20.8 Sc–Rh (2.70 Å), 5.2 Mn–Mn (3.16 Å) and 5.2 Sc–Sc (3.16 Å) bonds per nm², for the two new faces together.", "Another cut of this face gives 2.19 J/m², as the mean of its two sides."]}, "run_times": {"this_property": ["The learned potential PET-OMat, first guess at the structure, which DFT may not use (4 atoms): 8 s on 4 vCPUs (Intel Xeon).", "The learned potential PET-OMat, screening and relaxations of candidate slabs, 3 runs (at most 96 atoms): from 17 s (1 face) to 79 s (13 faces) on 16 vCPUs (Intel Xeon), summing to 2.0 min.", "r²SCAN relaxation in a fixed cell, 4 runs (spin-polarised, cell with vacuum): from 39 s (12 atoms, 108 k-points, 4 steps) to 2.7 min (32 atoms, 36 k-points, 5 steps) on 16 vCPUs (Intel Xeon), summing to 5.4 min.", "r²SCAN single point, 5 runs (spin-polarised): from 12 s (8 atoms, 1,701 k-points) to 2.9 min (32 atoms, 81 k-points, cell with vacuum) on 16 vCPUs (Intel Xeon), summing to 6.0 min.", "r²SCAN single point, 3 runs (4 atoms, spin-polarised): from 27 s (3,549 k-points) to 97 s (3,000 k-points) on 4 vCPUs (Intel Xeon), summing to 2.6 min.", "Together these used 3.8 vCPU-hours.", "These runs were for 4 cuts of its faces together."]}}